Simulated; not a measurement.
{"material": "amorphous SiO₂/largely crystalline HfO₂ with an oxide layer of Pm", "family": "dipole layers between amorphous silica and largely crystalline hafnia", "design": {"dopant": "Pm", "codopant": null, "share": 50}, "added_cations_1e14_per_cm2": {"Pm": 7.26}, "method": "Learned potentials made this structure. NEP89 quenched the two films, and PET-MAD relaxed them, and then, with every mass set to 25 u, melted the middle of the stack at 5000 K, held it at 3200 K for 4.5 ps, cooled it to 1400 K in 9 ps and then to 100 K, and relaxed it. r²SCAN in our DFT code at 500 eV (PAW, Γ point, dipole correction) then relaxed it for up to 12 steps, towards 0.12 eV/Å. Atoms tagged 0 stayed where the potentials put them, and those tagged 2 moved as one body. The undoped stacks' and crystalline oxides' values were calculated beforehand in our DFT code, with the same PAW files. A threshold shift is the vacuum step of a blank, which is the same stack with a layer of HfO₂, less this stack's. The learned potential is poor for open 4f shells, so it melted La in place of Pm, and only the DFT relaxation tells the two apart. There Pm is trivalent, with its 4f electrons held in the core, so their levels are left out of the gap.", "check_against_measurements": "This method missed its check: for six elements, differences between mean shifts were 0.32 V off, where 0.25 was allowed and predicting no change gives 0.44. That supports a large change's direction, and not its size. The other quantities are unchecked. No measured shift was compared for Pm.", "limits": "There is no silicon channel, gate metal or fixed charge, and the layer was put at the interface by hand. The potentials have no explicit long-range electrostatics. PET-MAD's energies favour large dipoles more than r²SCAN's do, so it probably exaggerates differences between layers. The slab's free faces can set its gap. The melt's height is fixed by an assumed volume for each oxide, which the added thickness mostly repeats.", "note": "This is one small glass. Its step scatters from glass to glass by 0.6 to 1.2 V, depending on the layer, so only the mean of many is a prediction. A state's shares are as our DFT code divides it among the atoms, and another division would give other shares.", "caution": "Some of these results are doubtful; see the notes after them.", "zero_of_the_shifts": "The blank only adds HfO₂ to HfO₂, which should shift nothing, yet its vacuum step lies 0.26 ± 0.05 V from that of the stack with no layer, for an unknown cause. So the zero of these shifts is unsure by about that much, and those from the blank were mostly more negative than the measured ones.", "threshold_shift_of_all_cells_V": {"mean": -0.532, "standard_error": 0.08, "cells": 127, "mean_from_the_stack_with_no_layer": -0.267}, "r2SCAN": {"vacuum_step_hafnia_less_silica_eV": -0.811, "slab_gap_eV": 4.416, "highest_filled_state_shares": {"O": 0.95, "Si": 0.0, "Hf": 0.04, "Pm": 0.01}, "lowest_empty_state_shares": {"O": 0.54, "Si": 0.05, "Hf": 0.11, "Pm": 0.31}, "threshold_shift_V": -0.577, "largest_force_left_eV_per_angstrom": 0.25, "dopants": {"Pm": {"effective_coordination_number": 5.7, "oxygen_bond_angstrom": 2.383, "share_of_its_oxygens_on_Si": 0.44, "share_of_its_oxygens_on_Hf": 0.68}}, "Si_O_Si_bridges": 40, "oxygens_on_one_Si": 16, "O_O_bonds": 0}, "structure_from_the_learned_potentials": {"cell_angstrom": [10.5, 10.5, 29.0], "elements": "O O O Si O O Si Si O O O O O O Si O O Si Si O O O Si O O Si Si Si Si O O O Si Si O O O O O O O O O Si O Si O O O O O O Si Si Si O Si O Si O Si O O Si O Si Si O O O O O O O Hf O O O Hf O O O Hf O O O O Hf Hf Hf O Hf Hf Hf O Hf Hf O Hf O Hf Hf O O O Hf Hf O O O O O Hf O O O Hf O O O Hf Hf O Hf O Hf Hf O O O O O O O O O Hf O O O O O O O O O O O Pm O O O Pm Pm O O O Pm O Pm O Pm Pm Pm", "tags": "00101011101100111000011000001111010101111000110011001100011111110000110021212221121112122211212111211121221221111212221222212111111222112222121211111111111111111111", "positions_angstrom": [[1.993, 1.491, 8.833], [4.124, 2.274, 7.436], [2.167, 7.85, 13.738], [9.264, 4.665, 5.912], [5.546, 8.827, 10.107], [5.684, 2.677, 5.405], [5.11, 10.264, 9.439], [5.469, 2.567, 15.392], [8.776, 8.692, 9.919], [8.797, 4.752, 7.467], [9.953, 8.773, 12.409], [0.72, 5.652, 9.558], [2.145, 7.383, 7.896], [10.11, 0.345, 8.589], [5.153, 4.654, 9.805], [4.036, 9.906, 13.022], [3.821, 3.709, 9.446], [0.971, 0.713, 7.826], [4.201, 2.12, 5.831], [4.209, 0.537, 5.468], [8.827, 8.846, 5.922], [2.652, 1.735, 12.318], [8.781, 10.117, 9.16], [0.707, 1.694, 6.543], [6.186, 9.282, 5.901], [2.077, 8.446, 6.664], [9.853, 7.606, 6.232], [4.667, 9.713, 6.289], [3.213, 0.327, 11.816], [4.785, 6.258, 9.842], [6.991, 1.93, 12.0], [6.474, 4.661, 8.792], [0.854, 7.152, 8.861], [7.355, 1.701, 10.439], [7.365, 2.613, 7.536], [6.264, 1.487, 14.497], [4.688, 10.034, 7.878], [6.524, 6.947, 11.86], [8.525, 0.607, 10.42], [0.717, 8.137, 10.125], [1.552, 5.441, 12.085], [10.065, 7.369, 7.858], [2.804, 2.816, 5.258], [7.881, 3.848, 8.453], [4.016, 7.51, 11.935], [7.399, 1.098, 13.375], [1.689, 9.894, 7.268], [1.978, 3.761, 7.534], [9.901, 4.031, 11.608], [5.68, 4.278, 11.292], [3.549, 8.567, 5.988], [7.71, 10.076, 7.925], [3.04, 8.611, 12.61], [0.274, 5.328, 11.139], [2.926, 2.761, 8.403], [8.186, 3.61, 5.239], [1.425, 3.113, 6.149], [7.454, 10.022, 13.458], [8.86, 6.447, 15.997], [6.162, 1.023, 9.595], [5.305, 7.399, 10.885], [4.279, 1.803, 16.138], [3.931, 0.345, 10.385], [9.826, 8.074, 11.001], [9.304, 6.249, 5.495], [7.235, 2.443, 5.913], [7.643, 9.903, 6.314], [7.726, 0.898, 5.623], [8.085, 3.097, 9.898], [5.172, 3.944, 14.653], [0.268, 4.088, 5.579], [0.856, 7.983, 5.68], [8.188, 5.233, 23.709], [6.623, 0.152, 17.748], [1.644, 3.48, 23.333], [9.346, 1.726, 20.147], [8.186, 1.734, 23.704], [0.173, 10.482, 21.947], [9.559, 8.731, 22.234], [4.029, 0.1, 18.141], [4.19, 8.778, 20.003], [0.171, 3.483, 21.945], [2.971, 7.322, 16.245], [9.276, 0.193, 18.072], [9.068, 3.123, 17.989], [2.896, 10.488, 21.749], [4.353, 3.561, 18.176], [1.645, 10.481, 23.335], [1.645, 6.98, 23.328], [6.896, 6.981, 23.336], [1.432, 3.631, 18.225], [2.947, 3.451, 19.597], [4.311, 8.733, 22.231], [2.685, 10.483, 19.678], [2.939, 8.733, 23.701], [7.923, 10.457, 19.54], [8.028, 6.869, 19.58], [6.835, 8.602, 19.381], [6.892, 3.481, 23.333], [1.648, 1.772, 19.986], [8.069, 3.594, 19.621], [0.946, 4.067, 16.243], [0.496, 1.732, 23.761], [7.537, 5.96, 15.154], [2.939, 5.231, 23.699], [9.559, 1.731, 22.233], [0.219, 1.845, 18.564], [5.748, 8.735, 23.761], [5.421, 3.48, 21.943], [1.653, 8.742, 19.83], [6.489, 2.875, 16.678], [8.725, 1.908, 13.899], [5.26, 1.76, 18.238], [2.898, 6.983, 21.745], [4.512, 6.598, 14.989], [5.423, 6.983, 21.946], [4.306, 1.731, 22.233], [0.498, 5.234, 23.759], [9.401, 7.848, 15.327], [8.147, 10.482, 21.75], [6.894, 10.482, 23.333], [9.557, 5.232, 22.234], [8.189, 8.731, 23.707], [5.373, 8.943, 17.928], [0.498, 8.729, 23.759], [2.978, 7.154, 19.586], [0.322, 8.736, 14.204], [9.259, 5.269, 20.142], [1.431, 8.664, 16.026], [6.891, 5.219, 19.073], [4.156, 1.755, 20.067], [8.146, 6.982, 21.751], [0.173, 6.981, 21.939], [5.747, 5.231, 23.758], [6.847, 1.911, 19.533], [1.79, 6.87, 17.99], [4.31, 5.231, 22.229], [5.745, 1.731, 23.759], [2.892, 3.477, 21.746], [2.938, 1.733, 23.709], [3.637, 5.286, 20.129], [8.143, 3.485, 21.749], [9.234, 8.687, 20.042], [5.425, 10.482, 21.94], [0.651, 0.125, 14.304], [6.496, 7.926, 16.649], [4.286, 7.102, 17.909], [2.378, 5.414, 15.766], [8.45, 1.518, 16.295], [2.106, 9.599, 11.722], [0.315, 2.064, 16.427], [9.927, 5.226, 15.836], [3.231, 4.994, 13.596], [6.096, 8.323, 14.507], [4.152, 9.061, 16.038], [8.785, 6.79, 17.638], [9.515, 6.477, 11.323], [2.472, 0.379, 15.93], [1.55, 3.362, 14.434], [5.758, 5.401, 16.824], [1.4, 0.189, 18.035], [7.562, 4.917, 12.329], [0.137, 8.561, 18.063], [0.429, 2.157, 12.923]]}, "structure_after_r2SCAN": {"cell_angstrom": [10.5, 10.5, 29.0], "elements": "O O O Si O O Si Si O O O O O O Si O O Si Si O O O Si O O Si Si Si Si O O O Si Si O O O O O O O O O Si O Si O O O O O O Si Si Si O Si O Si O Si O O Si O Si Si O O O O O O O Hf O O O Hf O O O Hf O O O O Hf Hf Hf O Hf Hf Hf O Hf Hf O Hf O Hf Hf O O O Hf Hf O O O O O Hf O O O Hf O O O Hf Hf O Hf O Hf Hf O O O O O O O O O Hf O O O O O O O O O O O Pm O O O Pm Pm O O O Pm O Pm O Pm Pm Pm", "tags": "00101011101100111000011000001111010101111000110011001100011111110000110021212221121112122211212111211121221221111212221222212111111222112222121211111111111111111111", "positions_angstrom": [[1.993, 1.491, 8.833], [4.124, 2.274, 7.436], [2.228, 8.232, 13.669], [9.264, 4.665, 5.912], [5.545, 8.964, 10.102], [5.684, 2.677, 5.405], [5.126, 10.385, 9.404], [5.68, 3.359, 15.067], [8.82, 8.708, 9.885], [8.797, 4.752, 7.467], [10.047, 9.19, 12.272], [0.649, 5.712, 9.627], [2.145, 7.383, 7.896], [10.11, 0.345, 8.589], [5.142, 4.731, 9.747], [4.146, 10.142, 12.798], [3.816, 3.775, 9.393], [0.971, 0.713, 7.826], [4.201, 2.12, 5.831], [4.209, 0.537, 5.468], [8.827, 8.846, 5.922], [2.696, 2.029, 12.144], [8.774, 10.14, 9.155], [0.707, 1.694, 6.543], [6.186, 9.282, 5.901], [2.077, 8.446, 6.664], [9.853, 7.606, 6.232], [4.667, 9.713, 6.289], [3.214, 0.624, 11.691], [4.815, 6.36, 9.749], [7.066, 2.176, 11.929], [6.473, 4.659, 8.76], [0.854, 7.152, 8.861], [7.407, 1.784, 10.403], [7.365, 2.613, 7.536], [6.582, 2.146, 14.466], [4.688, 10.034, 7.878], [6.409, 7.122, 11.87], [8.475, 0.602, 10.417], [0.8, 8.22, 10.079], [1.511, 5.35, 12.127], [10.065, 7.369, 7.858], [2.804, 2.816, 5.258], [7.881, 3.848, 8.453], [3.872, 7.664, 11.758], [7.621, 1.543, 13.33], [1.689, 9.894, 7.268], [1.978, 3.761, 7.534], [9.706, 4.283, 11.678], [5.646, 4.411, 11.234], [3.549, 8.567, 5.988], [7.71, 10.076, 7.925], [3.094, 8.884, 12.475], [0.188, 5.491, 11.218], [2.926, 2.761, 8.403], [8.186, 3.61, 5.239], [1.425, 3.113, 6.149], [7.582, 10.482, 13.493], [9.025, 7.316, 15.8], [6.179, 1.135, 9.57], [5.256, 7.517, 10.81], [4.421, 2.688, 15.776], [3.917, 0.524, 10.252], [9.928, 8.279, 10.991], [9.304, 6.249, 5.495], [7.235, 2.443, 5.913], [7.643, 9.903, 6.314], [7.726, 0.898, 5.623], [8.216, 3.099, 9.83], [5.52, 4.595, 14.061], [0.268, 4.088, 5.579], [0.856, 7.983, 5.68], [8.26, 6.193, 23.382], [6.693, 1.051, 17.469], [1.716, 4.44, 23.006], [9.428, 2.674, 19.824], [8.258, 2.694, 23.377], [0.244, 11.441, 21.62], [9.631, 9.69, 21.907], [4.092, 1.032, 17.785], [4.25, 9.722, 19.665], [0.242, 4.442, 21.618], [3.052, 8.108, 15.998], [9.359, 1.1, 17.756], [9.18, 4.08, 17.681], [2.967, 11.448, 21.422], [4.432, 4.504, 17.846], [1.717, 11.441, 23.008], [1.717, 7.94, 23.002], [6.967, 7.941, 23.01], [1.501, 4.509, 17.934], [3.033, 4.378, 19.281], [4.383, 9.693, 21.904], [2.763, 11.415, 19.343], [3.011, 9.693, 23.374], [8.002, 11.381, 19.226], [8.143, 7.85, 19.262], [6.905, 9.566, 19.158], [6.963, 4.44, 23.006], [1.727, 2.686, 19.674], [8.171, 4.556, 19.3], [1.031, 4.872, 16.006], [0.568, 2.692, 23.434], [7.624, 6.834, 15.095], [3.011, 6.19, 23.372], [9.63, 2.691, 21.906], [0.291, 2.73, 18.253], [5.82, 9.695, 23.434], [5.493, 4.44, 21.616], [1.713, 9.694, 19.495], [6.585, 3.858, 16.374], [8.969, 2.343, 13.766], [5.343, 2.684, 17.913], [2.969, 7.943, 21.418], [4.632, 7.246, 14.845], [5.495, 7.943, 21.62], [4.378, 2.69, 21.906], [0.57, 6.194, 23.432], [9.575, 8.729, 15.169], [8.218, 11.441, 21.423], [6.966, 11.441, 23.006], [9.629, 6.192, 21.907], [8.261, 9.691, 23.38], [5.437, 9.828, 17.684], [0.57, 9.688, 23.433], [3.015, 8.075, 19.281], [0.501, 9.478, 13.987], [9.341, 6.218, 19.835], [1.614, 9.542, 15.791], [6.996, 6.186, 18.746], [4.245, 2.693, 19.727], [8.217, 7.941, 21.424], [0.245, 7.94, 21.612], [5.818, 6.191, 23.431], [6.942, 2.879, 19.172], [1.815, 7.756, 17.716], [4.382, 6.191, 21.902], [5.817, 2.69, 23.433], [2.964, 4.437, 21.419], [3.009, 2.693, 23.382], [3.697, 6.213, 19.813], [8.215, 4.445, 21.422], [9.342, 9.635, 19.691], [5.497, 11.442, 21.614], [0.94, 0.848, 14.037], [6.604, 8.661, 16.588], [4.342, 7.957, 17.67], [2.473, 6.189, 15.582], [8.505, 2.455, 16.11], [2.087, 9.891, 11.672], [0.292, 2.925, 16.096], [10.067, 6.097, 15.508], [3.348, 5.625, 13.551], [6.222, 8.877, 14.413], [4.319, 9.844, 15.756], [9.058, 7.714, 17.422], [9.622, 6.751, 11.495], [2.654, 1.174, 15.683], [1.997, 3.95, 14.456], [5.852, 6.283, 16.696], [1.492, 1.111, 17.685], [7.357, 5.131, 12.38], [0.26, 9.518, 17.747], [0.708, 2.888, 12.97]]}, "notes_on_the_results": {"known_limit": "Where our DFT code holds a lanthanide's 4f shell in the core, it uses pslibrary's PAW files with an added f projector. That projector was set by agreement with VASP, so a repeat in VASP isn't wholly independent. "}, "run_times": ["melt and quench of 2 cells with the learned potential PET-MAD, 64 runs (164 atoms): 2,072 to 5,028 s each on 4 vCPUs (AMD EPYC, Intel Xeon).", "r²SCAN relaxation in our DFT code, 128 runs (164 atoms): 156 to 1,005 s each on 16 vCPUs (AMD EPYC, Intel Xeon).", "HSE06 single point in our DFT code, 4 runs (164 atoms): 430 to 716 s each on 16 vCPUs (AMD EPYC, Intel Xeon)."]}